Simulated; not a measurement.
{"formula": "Ca5Ge3O11", "space_group": "P-1", "property": "quasiparticle band gap", "method": {"name": "G₀W₀ from r²SCAN, without phonons or spin–orbit coupling, but for the values that name the coupling", "program": "dft", "known_error": "In our tests on 25 oxides such as SnO₂, CaO and LaAlO₃, G₀W₀ from r²SCAN missed 12 measured band gaps by 0.4 eV on average, either way, and lay 0.3 above 13 edges of absorption."}, "notes": ["For the gap with spin–orbit coupling, each band edge is moved as the coupling moves it in r²SCAN.", "Excitons absorb light below this gap: by some tens of meV in a covalent semiconductor, by up to several tenths of an eV in an oxide, and by 1 to 4 eV where molecular ions or separate groups, such as NO₂⁻ or VO₄³⁻, hold them.", "The DFT code gives the quasiparticle levels, and our own scripts extrapolate them in plane waves and k-points and interpolate them onto a denser mesh of k-points.", "Coordinates of k are in the reciprocal axes of the conventional cell."], "caution": "Some of these results are doubtful; see the notes after them.", "structure": {"cell": {"a": 6.96, "b": 6.981, "c": 11.019, "alpha": 85.45, "beta": 84.47, "gamma": 77.53}, "sites": [["Ca", "2i", 0.0032, 0.0325, 0.2431], ["Ca", "2i", 0.0747, 0.4506, 0.7536], ["Ca", "2i", 0.2887, 0.7009, 0.0044], ["Ca", "2i", 0.318, 0.6743, 0.4931], ["Ca", "2i", 0.4596, 0.0947, 0.7681], ["Ge", "2i", 0.1939, 0.1828, 0.4636], ["Ge", "2i", 0.2059, 0.2142, 0.0159], ["Ge", "2i", 0.4542, 0.4263, 0.2675], ["O", "2i", 0.0107, 0.6859, 0.8946], ["O", "2i", 0.0251, 0.7118, 0.6051], ["O", "2i", 0.1319, 0.1533, 0.8766], ["O", "2i", 0.1645, 0.1579, 0.621], ["O", "2i", 0.248, 0.5779, 0.2117], ["O", "2i", 0.2834, 0.9664, 0.3873], ["O", "2i", 0.2924, 0.9941, 0.1025], ["O", "2i", 0.3658, 0.3414, 0.4237], ["O", "2i", 0.3742, 0.3612, 0.9633], ["O", "2i", 0.3991, 0.7788, 0.7956], ["O", "2i", 0.4085, 0.4274, 0.6696]], "relaxed_in": "r²SCAN", "starting_structure": "a measured one from the Crystallography Open Database"}, "values": {"band_gap_eV": 6.22, "gap_type": "direct, or nearly so", "valence_top_at": "Γ", "conduction_bottom_at": "Γ", "least_direct_gap_eV": 6.22, "numerical_error_eV": 0.08, "quasiparticle_weight_at_valence_top": 0.78, "quasiparticle_weight_at_conduction_bottom": 0.85, "gap_between_the_same_states_in_r²SCAN_eV": 4.12, "gap_between_the_same_states_with_bare_exchange_eV": 13.6, "band_gap_with_spin_orbit_eV": 6.22, "least_direct_gap_with_spin_orbit_eV": 6.22}, "ground_state": {"method": "r²SCAN", "program": "dft", "energy_above_hull_meV_per_atom": 10, "band_gap_eV": 4.12, "magnetic_order": "none"}, "notes_on_the_results": {"notes": ["Other k-points, in another valley or along a flat band, lie so near an edge in energy that whether the gap is direct is too close to tell. Taken at face value, the valence band is about as high at the zone-boundary point k = (0, 0, 0.5) as at Γ.", "On 12 k-points, with the screening and the empty bands cut off at 100 eV, G₀W₀'s gap is an unconverged 5.77 eV. Extrapolating the mesh, from 4 and 12 points, changes that by 0.00 eV. Extrapolating the basis, by runs with harder PAW files and cutoffs of up to 260 eV on a coarser mesh, and by a remainder that is fitted to higher cutoffs in small cells, changes it by +0.46 eV. The numerical error is about ±0.08 eV, mostly from the basis.", "Spin–orbit coupling changes r²SCAN's gap by under 0.02 eV."]}, "run_times": {"this_property": ["G₀W₀@r²SCAN quasiparticle energies with their ground state, 2 runs (38 atoms): 33 s (4 k-points, 1,337 bands, 100 eV screening cutoff) and 59 s (2 k-points, 2,658 bands, 165 eV screening cutoff) on 16 vCPUs (AMD EPYC).", "G₀W₀@r²SCAN quasiparticle energies with their ground state, 2 runs (38 atoms): 41 s (12 k-points, 1,337 bands, 100 eV screening cutoff) and 3.0 min (2 k-points, 5,102 bands, 260 eV screening cutoff) on 60 vCPUs (Intel Xeon).", "G₀W₀@r²SCAN quasiparticle energies with their ground state, 2 runs (38 atoms, 2 k-points): 43 s (1,337 bands, 100 eV screening cutoff) and 1.8 min (1,427 bands, 105 eV screening cutoff) on 4 vCPUs (AMD EPYC).", "r²SCAN single point with band energies (38 atoms, 18 k-points, bands at 5 k-points): 27 s on 4 vCPUs (Intel Xeon 6975P-C).", "r²SCAN+SOC single point with band energies (38 atoms, 18 k-points, with a search for the band edges over many further k-points): 35 s on 16 vCPUs (AMD EPYC).", "Together these used 4.4 vCPU-hours."]}}